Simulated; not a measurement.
{"formula": "K2UZrS4", "space_group": "P2/m", "property": "band gap", "method": {"name": "HSE06, without phonons or spin–orbit coupling", "program": "dft", "known_error": "In our tests HSE06 left no gap in two magnets that are measured to have one of about 1 eV or more."}, "notes": ["The calculation keeps the crystal's symmetry, so it could miss a gap that needs orbitals or charges to order, or atoms to pair.", "The remaining notes are on the crystal's structure and ground state.", "A partly filled 5f shell has several states in r²SCAN, and a calculation can end in one that is up to 0.1 eV per atom above the lowest, with another gap and another ranking of the magnetic orders. In our tests, r²SCAN's volumes for metals with moments on uranium ran from 4% too small to 7% too large.", "DFT can miss strong correlation in the 5f bands of uranium, so the real states at the Fermi level may be quite different.", "r²SCAN can give a metal moments that are too large, or that the real one lacks, and can choose the wrong order."], "caution": "The crystal's structure or ground state is in some doubt; see the notes after the results.", "values": {"band_gap_eV": 0.0}, "structure": {"cell": {"a": 6.775, "b": 3.901, "c": 7.761, "beta": 106.75}, "sites": [["K", "1a", 0, 0, 0], ["K", "1e", 0.5, 0.5, 0], ["U", "1f", 0, 0.5, 0.5], ["Zr", "1g", 0.5, 0, 0.5], ["S", "2m", 0.2518, 0, 0.709], ["S", "2n", 0.2804, 0.5, 0.2989]], "relaxed_in": "r²SCAN", "starting_structure": "a calculated one from the Alexandria database"}, "ground_state": {"method": "r²SCAN", "program": "dft", "energy_above_hull_meV_per_atom": 29, "band_gap_eV": 0.0, "band_gap_with_spin_orbit_eV": 0.0, "magnetic_order": "antiferromagnetic"}, "notes_on_the_results": {"notes": ["The remaining notes are on the crystal's structure and ground state.", "The ground state's moments on uranium are the spins alone, without the orbital moments that spin–orbit coupling brings. The real moments on uranium, and their order, may be quite different, and in many such metals they vanish."]}, "run_times": {"this_property": ["HSE06 single point with band energies, 2 runs (16 atoms, 40 k-points, bands at 12 k-points, spin-polarised): 18 min each on 32 vCPUs (Intel Xeon).", "PBEsol+U single point, 3 runs (16 atoms, 8 k-points, spin-polarised): 13 to 29 s each on 4 vCPUs (Intel Xeon), summing to 62 s.", "PBEsol+U search for the lowest filling of the orbitals (16 atoms, 8 k-points, spin-polarised, light settings): 37 s on 4 vCPUs (Intel Xeon).", "HSE06 single point with band energies, with its SCF unconverged, 4 runs (16 atoms, 40 k-points, bands at 12 k-points, spin-polarised): 2.4 to 5.0 min each on 32 vCPUs (Intel Xeon), summing to 15 min.", "Together these used 27 vCPU-hours."]}}